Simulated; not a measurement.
{"film": "amorphous In–Ga–Zn oxide (In:Ga:Zn = 4:1:1)", "defect": "two H in an oxygen vacancy", "method": "Plane-wave PAW DFT in VASP 6.6.1, with the potentials In_d, Ga_d_GW, Zn, O and H, at 450 eV, in a periodic amorphous cell of about 72 metal atoms, made self-consistent at the one k-point (¼, ¼, ¼). Each run begins with a rough one in PBEsol, which in a charged cell gives a BRMIX warning, as it starts from neutral atoms. Every run is a single point at a structure that r²SCAN relaxed in our DFT code, in a cell that a learned potential had quenched. A defect's structure is a minimum from a search about one site. It needn't be the lowest there, nor its charge the stable one. The cell has one defect for about 100 O, and a uniform background cancels any charge. Its O are matched to the perfect film's by the least movement, which also names any vacant site, and a distance from the defect is from the nearest of that site and its H. r²SCAN and LAK are meta-GGAs, and HSE06 is a screened hybrid. A shift is a core electron's binding energy, as XPS sees it, less its element's mean in the perfect cell. An initial-state shift has no hole, and is that of the depth of r²SCAN's 1s level, for the metals too. A shift with the hole comes from the cost in total energy of taking an electron from one atom's O 1s, In 3d, Ga 2p or Zn 2p shell and out of the cell, while the valence electrons relax, without spin, and the atoms and the other core electrons are held. That cost less the 1s level's depth is set against its mean over eight O, or two atoms of that metal, drawn at random from the perfect cell, and the difference is added to the initial-state shift. A defect's cell is aligned with the perfect one on the levels of the half of the atoms that lie furthest from the defect. The atoms described are any hydroxyl's O, the nearest metal to any H on metal and, where electrons are trapped, the nearby metal or pair of metals whose spheres gain most s electrons in r²SCAN. Beside an H, those must also match the metals that hold the electrons in our DFT code. If that leaves no O or no metal, the most changed one is added, which is that within 4 Å whose 1s level the defect moves most, up or down. In, Ga and Zn count as bonded to O within 2.65, 2.35 and 2.5 Å, and to H within 2.45, 2.2 and 2.25, and H to O within 1.3.", "film's_making": "The film is modelled by 7 cubic, periodic and stoichiometric cells of 174 atoms, with no surface and no hydrogen of their own. A learned potential cooled each from a melt, at 10 K/ps from 1,900 to 700 K, at no pressure. 1 more of this film's cells was dropped for beginning to crystallise. r²SCAN relaxed the cells to zero pressure, though a cube keeps a shear stress of about 1 GPa, and aged them: it put a vacancy (neutral, and +2) or a proton at each O, or a hydride beside each metal atom, relaxed, undid that and relaxed again, and kept any form that was over 0.04 eV lower with no O–O or metal–metal bond. A wider search can still find lower ones. A sputtered or ALD film isn't made so, and its structure may differ.", "known_errors": "An initial-state shift can have the wrong sign beside a defect: in our first 450 or so defects, r²SCAN's hole added 0.4 to 1.0 eV at a hydroxyl, and took 0.3 to 1.0 eV from a metal with trapped electrons, 0.2 ± 0.1 from a hydride's metal and 0.1 ± 0.2 from an O beside a vacancy. Beside a charged defect that was alone, with no free carriers, the shifts would be roughly 0.2 eV higher for each positive charge and lower for each negative one, which can be 100% of them, and that isn't added. The few drawn atoms leave the zero of the shifts with a hole unsure by about 0.04 eV, or 8% of a shift of 0.5 eV. In five defects' cells, a cutoff of 600 eV or four k-points moved r²SCAN's shifts by at most 0.01 eV, or 2% of their mean size. Between gases, such shifts were within about 5% of those of PySCF with all electrons, though each metal had only two or three gases. No larger cell was tried, and no second code has repeated a film.", "lab_check": "Against hydroxyls' measured O 1s shifts in eight crystalline hydroxides and oxyhydroxides, r²SCAN's were 14% (0.16 eV) off on average, mostly too small, which passes our bar of 25%. LAK's and HSE06's were 12% off. In amorphous InGaZnO₄, ZnGa₂O₄ and ZnAl₂O₄, seven separations of O 1s from a metal's line, less the same in that metal's own oxide, were 92% (0.23 eV) off in r²SCAN, which misses that bar, though the sources themselves scatter by 0.1 to 0.3 eV. The shifts of metal–metal bonds in GaSe and InSe had the right sign and were 33% too small, but are too few for a test. No shift at a vacancy or a hydride was checked.", "series": "XPS shifts: pairs of H in oxygen vacancies in amorphous In–Ga–Zn oxide (In:Ga:Zn = 4:1:1)", "cell": {"name": "cell 6, site 86", "atoms_with_no_defect": "In48 Ga12 Zn12 O102", "side_Å": 13.17, "film's_density_g/cm³": 6.37}, "charge": "+2", "hydrogen_is": "one H on metal and a hydroxyl", "metals_about_the_vacant_site_in_the_perfect_film": "In3Zn", "atoms_within_4_Å_of_the_defect_or_described_below,_by_their_numbers_in_this_cell,_xyz_in_Å": "the vacant site: 0.26 -0.30 -0.21; H 173: 0.00 0.00 0.00; H 174: -0.96 -3.57 0.65; O 151: -0.27 -3.78 0.01; In 46: 0.41 1.30 1.39; In 13: -0.32 1.16 -1.67; Zn 62: -0.53 -2.12 -1.39; Zn 70: -0.85 -5.60 -0.74; O 101: -2.21 -1.42 1.42; In 39: 2.60 -0.95 -1.15; O 165: -2.17 -5.97 0.79; In 45: 1.56 -4.22 1.43; O 161: 1.74 0.82 -2.25; O 73: 0.63 2.69 -0.23; Ga 56: -3.35 -2.20 0.20; O 128: -2.41 -2.27 -1.40; O 164: 2.97 0.13 0.57; O 162: 1.16 -2.17 -2.18; O 124: -2.44 0.98 -1.20; O 159: -0.78 -0.49 -2.90; O 88: 0.27 -5.34 2.71; O 114: 1.34 -0.03 2.70; Zn 60: -3.47 -4.77 1.82; O 144: -1.65 1.91 1.79; In 43: -3.03 0.58 0.92; Ga 53: 2.56 -1.22 1.94; O 98: -4.22 -3.77 0.29; O 110: 2.67 -2.50 0.53; Ga 55: -1.06 -6.53 2.24; O 146: 1.60 -2.67 3.02; O 94: -3.40 -3.55 3.45; O 172: -2.49 -5.74 -1.95; O 126: 2.32 -5.21 -0.28; Zn 66: 0.71 -1.06 -3.93; In 26: 2.33 2.73 -1.54; In 19: -2.76 -1.56 3.49", "atoms": [{"line": "O 1s of atom 151", "is": "a hydroxyl's O", "neighbours_(and_how_many_O_each_metal_has)": "Zn at 2.06 Å (4 O), Zn at 2.18 Å (4 O), In at 2.35 Å (6 O); H at 0.969 Å", "from_the_defect_Å": 0.97, "in_the_perfect_film": "Zn at 1.91 Å (4 O), Zn at 1.91 Å (4 O), In at 2.12 Å (6 O)", "moved_from_there_Å": 0.18, "initial-state_shift_in_r²SCAN_eV": 1.25, "of_which_the_change_from_the_perfect_film_eV": 1.99, "shift_with_the_hole_eV": {"r²SCAN": 1.96, "LAK": 2.11, "HSE06": 1.99}}, {"line": "In 3d of atom 46", "is": "the nearest metal to an H on metal", "neighbours": "O at 2.09, 2.13, 2.14 and 2.19 Å; H at 1.95 Å; nearest metal In at 3.15 Å", "from_the_defect_Å": 1.95, "in_the_perfect_film": "O at 2.10, 2.15, 2.16, 2.18 and 2.22 Å; nearest metal In at 3.18 Å", "moved_from_there_Å": 0.14, "initial-state_shift_in_r²SCAN_eV": 0.52, "of_which_the_change_from_the_perfect_film_eV": 0.26, "shift_with_the_hole_eV": {"r²SCAN": 0.39, "LAK": 0.37, "HSE06": 0.4}}], "other_atoms_within_4_Å": {"columns": "the atom (and its neighbours), its distance from the defect in Å, its initial-state shift in r²SCAN, and the change in that from the perfect film, in eV", "rows": ["In 13 (5 O and 1 H, was 6 O) 2.06 0.20 0.65", "Zn 62 (4 O) 2.31 1.02 1.33", "Zn 70 (4 O) 2.46 0.27 0.47", "O 101 (In2Ga) 2.60 0.25 0.17", "In 39 (6 O, was 7 O) 2.60 0.31 0.27", "O 165 (InGaZn2) 2.69 0.41 0.14", "In 45 (6 O) 2.71 -0.18 0.41", "O 161 (In4) 2.75 0.14 0.31", "O 73 (In3Zn) 2.77 0.53 0.19", "Ga 56 (4 O) 2.79 0.06 0.15", "O 128 (InGaZn) 2.83 0.71 0.42", "O 164 (In2Ga) 2.85 -0.30 0.26", "O 162 (InGaZn2) 2.86 0.46 0.54", "O 124 (In4) 2.89 0.13 0.14", "O 159 (In2Zn2, was In2Zn) 2.90 0.08 0.84", "O 88 (In2Ga) 2.98 0.01 0.19", "O 114 (In2Ga) 3.02 -0.15 0.09", "Zn 60 (5 O, was 4 O) 3.02 0.36 0.07", "O 144 (In3Ga) 3.10 0.51 0.09", "In 43 (6 O) 3.22 0.33 0.11", "Ga 53 (5 O) 3.28 -0.21 0.07", "O 98 (InGaZn) 3.29 0.16 0.06", "O 110 (In3Ga) 3.34 -0.17 0.17", "Ga 55 (4 O) 3.36 -0.04 0.02", "O 146 (In2Ga2) 3.60 -0.07 0.09", "O 94 (In3Zn) 3.71 0.55 0.02", "O 172 (In2GaZn) 3.72 0.47 0.17", "O 126 (In3) 3.78 -0.57 0.24", "Zn 66 (4 O) 3.82 0.47 0.48", "In 26 (5 O) 3.90 0.15 0.08", "In 19 (5 O) 3.92 0.30 0.07"]}, "initial-state_shifts_in_r²SCAN_of_the_cell's_100_O_other_than_a_hydroxyl's": {"mean_change_from_the_perfect_film_of_the_18_within_4_Å_eV": 0.23, "greatest_eV": {"here": 0.71, "at_the_same_sites_in_the_perfect_film": 0.69}, "number_over_+0.8_eV": {"here": 0, "at_the_same_sites_in_the_perfect_film": 0}}, "rough_addition_to_the_shifts_beside_the_defect_if_it_were_alone,_with_no_background_or_free_carriers,_as_a_point_charge_in_the_film's_calculated_static_permittivity_eV": 0.37, "mean_seconds_for_one_hole_on_16_vCPUs,_with_the_last_two_starting_from_r²SCAN's_orbitals": {"the start in PBEsol": 284, "r²SCAN": 474, "LAK": 615, "HSE06": 3000}, "run_times": ["r²SCAN ground state, with core levels and field gradients, in VASP, 2 runs (174 to 175 atoms): 809 to 996 s each on 16 vCPUs (AMD EPYC).", "single points with a core hole in r²SCAN, then LAK, then HSE06, in VASP, 2 runs (175 atoms): 4,095 to 4,654 s each on 16 vCPUs (Intel Xeon).", "LAK ground state, with core levels and field gradients, in VASP (175 atoms): 723 s on 16 vCPUs (AMD EPYC).", "HSE06 ground state, with core levels and field gradients, in VASP (175 atoms): 3,623 s on 16 vCPUs (AMD EPYC)."]}